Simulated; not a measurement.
{"formula": "CaAg2Al", "space_group": "R-3m", "property": "plasma frequency and Fermi velocity", "method": {"name": "r²SCAN", "program": "The DFT code and BoltzTraP2 26.3.1", "known_error": "In our tests on 28 metals, its plasma frequencies missed the measured ones by 13% in the median and were mostly too high, most of all in the magnets Fe and FeSn, at 1.7 and 2.6 times the measured."}, "notes": ["BoltzTraP2 interpolated the bands from 264 irreducible k-points. The sums over the Fermi surface are at 300 K, without spin–orbit coupling. The plasma frequency is Drude's, unscreened. All electrons are taken to have one mean free path λ, which isn't calculated. Correlations that make electrons heavier are left out."], "values": {"plasma_frequency_eV": 6.27, "rms_fermi_velocity_1e5_m_per_s": 9.3, "resistivity_times_mean_free_path_1e-16_ohm_m2": 12.4, "lowest_plasma_frequency_eV": 4.85, "highest_plasma_frequency_eV": 6.87, "resistivity_times_mean_free_path_along_best_axis_1e-16_ohm_m2": 10.8, "resistivity_times_mean_free_path_along_worst_axis_1e-16_ohm_m2": 17.5}, "structure": {"cell": {"a": 4.552, "c": 14.798}, "sites": [["Ca", "3a", 0, 0, 0], ["Ag", "6c", 0, 0, 0.2046], ["Al", "3b", 0, 0, 0.5]], "relaxed_in": "r²SCAN", "starting_structure": "a calculated one from the Alexandria database"}, "ground_state": {"method": "r²SCAN", "program": "dft", "energy_above_hull_meV_per_atom": 51, "magnetic_order": "none"}, "notes_on_the_results": {"notes": ["The plasma frequency is 6.87 eV in the ab plane and 4.85 along c, with a root mean square of 6.27. On their own k-mesh, these sums have 0.38 states per eV and atom at the Fermi level.", "The resistivity times λ is 10.8 × 10⁻¹⁶ Ω m² in the ab plane and 17.5 along c, with a harmonic mean of 12.4.", "The remaining notes are on the crystal's structure and ground state.", "Another structure of this formula, one from Alexandria in space group Pnma, lies 45 meV per atom below the crystal."]}, "run_times": {"this_property": ["r²SCAN single point with band energies, 3 runs (4 atoms, 675 k-points): from 9 s (bands at 94 k-points) to 13 s (bands at 320 k-points) on 4 vCPUs (Intel Xeon), summing to 35 s.", "BoltzTraP2, band interpolation and Boltzmann transport, 2 runs (4 atoms, 4 bands): 11 s (264 irreducible k-points) and 12 s (94 irreducible k-points) on 4 vCPUs (Intel Xeon).", "Together these used 3.9 vCPU-minutes."]}}